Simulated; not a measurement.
{"formula": "Y7RuS5", "space_group": "Cmc2_1", "property": "band gap", "method": {"name": "HSE06, without phonons or spin–orbit coupling", "program": "dft", "known_error": "In our tests HSE06 closed several narrow gaps, of up to 0.3 eV, and an optical one of 0.75 eV. A zero can also be false where the real crystal has a lower symmetry."}, "notes": ["The calculation keeps the crystal's symmetry, so it could miss a gap that needs orbitals or charges to order, or atoms to pair."], "values": {"band_gap_eV": 0.0}, "structure": {"cell": {"a": 3.855, "b": 12.867, "c": 23.615}, "sites": [["Y", "4a", 0, 0.0398, 0], ["Y", "4a", 0, 0.1312, 0.2831], ["Y", "4a", 0, 0.1446, 0.7121], ["Y", "4a", 0, 0.2984, 0.0699], ["Y", "4a", 0, 0.3107, 0.9289], ["Y", "4a", 0, 0.3989, 0.3671], ["Y", "4a", 0, 0.4176, 0.6399], ["Ru", "4a", 0, 0.308, 0.4907], ["S", "4a", 0, 0.0452, 0.3885], ["S", "4a", 0, 0.0567, 0.6076], ["S", "4a", 0, 0.218, 0.1776], ["S", "4a", 0, 0.231, 0.8196], ["S", "4a", 0, 0.4911, 0.2507]], "relaxed_in": "r²SCAN", "starting_structure": "a calculated one from the Alexandria database"}, "ground_state": {"method": "r²SCAN", "program": "dft", "energy_above_hull_meV_per_atom": 4, "band_gap_eV": 0.0, "magnetic_order": "none"}, "run_times": {"this_property": ["HSE06 single point with band energies (26 atoms, 20 k-points, bands at 9 k-points): 43 s on 32 vCPUs (AMD EPYC).", "HSE06 single point (26 atoms, 20 k-points): 29 s on 32 vCPUs (AMD EPYC).", "Together these used 38 vCPU-minutes."]}}